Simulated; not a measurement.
{"formula": "MnSiO3", "space_group": "P2_1/c", "property": "relaxed structure and formation energy", "method": {"name": "r²SCAN+U (U = 1.7 eV on Mn)", "program": "dft", "known_error": "On oxides and halides with a U in our tests, it missed measured formation enthalpies by 0.03 eV per atom and volumes by 1% on average. Its competing phases and elements may have used one too. Put on one zero, their energies agreed within 0.13 meV per atom in nine of ten, but about one magnetic run in fifty ended in another state."}, "notes": ["The hull is built from a list of measured and predicted phases of these elements, in the same method. Most of those were relaxed by a learned potential and then loosely by DFT, which in a few left the potential's cell as it was.", "The energies of the metals with a U, and of O₂, F₂ and Cl₂, each have a shift that is fitted to measured formation enthalpies.", "A label such as Mn1 counts that element's sites, in the structure's order.", "The measured crystal that matches it was made under high pressure, and may be only metastable at normal pressure.", "The formation energy is relative to Mn's fitted energy, diamond Si and O₂'s fitted energy.", "In our tests on oxides of divalent Mn or Ni, the gap in r²SCAN with a U was mostly too narrow, by up to 1.8 eV.", "r²SCAN+U can choose the wrong magnetic order, or give one to a crystal that really has none."], "values": {"formation_energy_eV_per_atom": -2.707, "energy_above_hull_meV_per_atom": 0, "band_gap_eV": 3.26, "gap_is_direct": false, "least_direct_gap_eV": 3.3, "density_g_per_cm3": 3.78, "volume_Å3_per_atom": 11.51, "magnetic_order": "antiferromagnetic", "kind_of_order_is_decided_in_this_method": true, "net_moment_μB_per_formula_unit": 0.0, "dimensions_of_bonding": 3, "is_polar": false, "nearest_neighbours_Å": {"Si–O": 1.6, "Mn–O": 2.05}, "neighbours": {"Mn1": "6 O (4 at 2.05 to 2.17 and 2 at 2.55 to 2.84 Å) [1 more O at 3.05 Å]", "Mn2": "6 O at 2.13 to 2.30 Å [MnO₆ octahedron, angles 79 to 97°]", "Si1 and Si2": "4 O at 1.60 to 1.67 Å [SiO₄ tetrahedron, angles 103 to 116°]", "O1 and O6": "2 Si at 1.65 to 1.67 Å (136 to 141° apart) and 1 Mn at 2.55 to 2.84 Å", "O2 and O4": "1 Si at 1.62 Å and 3 Mn at 2.14 to 2.30 Å", "O3 and O5": "1 Si at 1.60 Å and 2 Mn at 2.05 to 2.14 Å"}, "shortest_distances_of_other_pairs_Å": {"Mn–Si": 2.94, "Mn–Mn": 3.03, "Si–Si": 3.09}, "lowest_mixture_of_other_formulas": [{"formula": "Mn2SiO4", "space_group": "Pnma", "share_of_atoms": 0.7, "formation_energy_eV_per_atom": -2.529, "structure_is_from": "the Materials Project"}, {"formula": "SiO2", "space_group": "P3_221", "share_of_atoms": 0.3, "formation_energy_eV_per_atom": -3.12, "structure_is_from": "the Materials Project"}], "energy_above_that_mixture_meV_per_atom": -1}, "measured": ["Measured at an unlisted temperature: a = 9.627 Å, b = 9.179 Å, c = 5.298 Å and β = 103.29° (Tokonami et al., Mineralogical Journal 9, 424, 1979; COD 1544671). That crystal was made under high pressure. The relaxed volume is 1.0% larger. In the measured cell, the relaxed fractional coordinates put every atom within 0.06 Å of its measured place.", "Measured: density 3.819 g/cm³ (primitive clinopyroxene).", "Measured on MnSiO3 (P-1): formation enthalpy -1320.9 kJ/mol (298 K).", "Measured on MnSiO3 (P-1): formation enthalpy -315.7 kcal/mol (298 K, crystalline).", "Measured on MnSiO3 (P-1): formation enthalpy -1320.9 kJ/mol, or -2.738 eV/atom (298 K).", "Measured: volume 11.39 Å³/atom (diffraction)."], "structure": {"cell": {"a": 9.616, "b": 9.234, "c": 5.318, "beta": 102.89}, "sites": [["Mn", "4e", 0.2481, 0.0122, 0.4797], ["Mn", "4e", 0.249, 0.649, 0.4836], ["Si", "4e", 0.0505, 0.1653, 0.8004], ["Si", "4e", 0.4552, 0.1628, 0.2414], ["O", "4e", 0.1013, 0.213, 0.1081], ["O", "4e", 0.1225, 0.6593, 0.77], ["O", "4e", 0.1297, 0.0182, 0.7548], ["O", "4e", 0.3722, 0.6615, 0.1945], ["O", "4e", 0.3801, 0.0071, 0.2187], ["O", "4e", 0.3968, 0.2404, 0.4792]], "relaxed_in": "r²SCAN+U (U = 1.7 eV on Mn)", "before_relaxation": {"source": "a measured one from the Crystallography Open Database", "space_group": "P2_1/c", "cell": {"a": 9.627, "b": 9.179, "c": 5.298, "beta": 103.29}, "sites": [["Mn", "4e", 0.2465, 0.0181, 0.4757], ["Mn", "4e", 0.249, 0.6507, 0.4809], ["Si", "4e", 0.0498, 0.1646, 0.805], ["Si", "4e", 0.4569, 0.1615, 0.2431], ["O", "4e", 0.1017, 0.2106, 0.1166], ["O", "4e", 0.1226, 0.659, 0.768], ["O", "4e", 0.1294, 0.0185, 0.7544], ["O", "4e", 0.3709, 0.6587, 0.1921], ["O", "4e", 0.3794, 0.0058, 0.2156], ["O", "4e", 0.3976, 0.2367, 0.4846]]}}, "notes_on_the_results": {"notes": ["DFT reaches this structure both by itself and after a learned potential has taken the relaxation's first steps. No distortion of lower symmetry was looked for, except any that an order of spins or orbitals brings, so the crystal may be unstable against one.", "Through its 6 O, Mn1 shares edges with 3 Mn and 1 Si, and corners with 6 Si. Through its 6 O, Mn2 shares edges with 5 Mn, and corners with 6 Si. Through its 4 O, Si1 shares corners with 7 Mn and 2 Si (Si–O–Si 136°). Through its 4 O, Si2 shares an edge with 1 Mn, and corners with 5 Mn and 2 Si (Si–O–Si 141°).", "Another structure of this formula, a measured one (COD 1544673) in space group P-1, lies 4 meV per atom below the crystal, which counts as a tie, and has nearly the same volume.", "Occupations of the d shells' natural orbitals, out of 1 for each spin, with U = 1.7 eV on Mn: Mn1, majority 1.00 × 3, 0.99, 0.98 and minority 0.10, 0.06, 0.04, 0.03, 0.02; Mn2, majority 1.00 × 3, 0.99 × 2 and minority 0.09, 0.08, 0.03, 0.02 × 2.", "The band gap is indirect, from a point near k = (0.21, 0, −0.41) to Γ. The least direct gap lies at Γ. Here k is in the reciprocal axes of the conventional cell."]}, "run_times": {"relaxation_and_ground_state": ["The learned potential PET-OMat, first guess at the structure, which DFT may not use (40 atoms): 13 s on 4 vCPUs (Intel Xeon).", "r²SCAN+U single point, 4 runs (40 atoms, spin-polarised): from 31 s (20 k-points) to 4.6 min (84 k-points) on 4 vCPUs, summing to 9.0 min.", "r²SCAN+U single point, 57 runs (spin-polarised): from 8 s (40 atoms, 24 k-points, light settings) to 28 s (80 atoms, 18 k-points, light settings) on 16 vCPUs (AMD EPYC), summing to 18 min.", "r²SCAN+U relaxation, 3 runs (40 atoms, spin-polarised): from 51 s (16 k-points, 6 steps) to 5.4 min (24 k-points, 9 steps) on 4 vCPUs, summing to 7.3 min.", "r²SCAN+U relaxation, 2 runs (40 atoms, 24 k-points, spin-polarised): 31 s (7 steps) and 91 s (8 steps) on 16 vCPUs.", "r²SCAN+U single point with band energies (40 atoms, 84 k-points, bands at 67 k-points, spin-polarised): 84 s on 16 vCPUs (AMD EPYC).", "r²SCAN+U single point with band energies (40 atoms, 84 k-points, bands at 21 k-points, spin-polarised): 7.5 min on 4 vCPUs (Intel Xeon Platinum 8259CL).", "r²SCAN+U single point with band energies (40 atoms, 84 k-points, bands at 10 k-points, spin-polarised): 5 s on one H100 GPU.", "Together these used 7.2 vCPU-hours and 5 s of an H100."]}}